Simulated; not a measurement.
{"formula": "AgSb(SO4)2", "space_group": "R-3", "property": "Bader charges", "method": {"name": "r²SCAN, with Bader's analysis of the density", "program": "our DFT code", "known_error": "In our tests on over 100 crystals, our DFT code's and VASP's mean charges of an element differed by 0.01 e in the median, and by about 0.3 e at most, in perchlorates, where our DFT code's match a calculation with all the electrons."}, "notes": ["A Bader charge is not an oxidation state: in a salt it's usually smaller, and in an alloy it also counts how the atoms share the space.", "Our own script averages the atoms' charges, and gives any maximum of the density on a bond between two like atoms of a non-metal or metalloid to those atoms.", "The values leave out spin–orbit coupling.", "The remaining notes are on the crystal's structure and ground state.", "r²SCAN puts Cu's and Ag's filled d levels too high, so such a compound's gap is typically 0.8 to 1.5 eV too narrow, and can close."], "structure": {"cell": {"a": 4.975, "c": 21.549}, "sites": [["Ag", "3a", 0, 0, 0], ["Sb", "3b", 0, 0, 0.5], ["S", "6c", 0, 0, 0.2548], ["O", "6c", 0, 0, 0.3219], ["O", "18f", 0.017, 0.2899, 0.7699]], "relaxed_in": "r²SCAN", "starting_structure": "a calculated one from the Alexandria database"}, "values": {"mean_charges_e": {"Ag": 0.81, "Sb": 2.19, "S": 4.04, "O": -1.38}, "mean_basin_volumes_Å3": {"Ag": 19.1, "Sb": 15.7, "S": 3.5, "O": 14.0}}, "ground_state": {"method": "r²SCAN", "program": "our DFT code", "energy_above_hull_meV_per_atom": 52, "magnetic_order": "none"}, "run_times": {"this_property": ["Our DFT code, r²SCAN single point with Bader charges (12 atoms, 256 k-points): 21 s on 4 vCPUs (AMD EPYC)."]}}